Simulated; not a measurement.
{"material": "amorphous Sb₅₀P₁₁Se₃₉", "family": "selector and phase-change alloys", "design": {"base": "Sb", "second": "Se", "second_percent": 39, "third": "P", "third_percent": 11, "fourth": null, "fourth_percent": 0}, "nominal_atomic_percent": {"P": 11.0, "Sb": 50.0, "Se": 39.0}, "method": "One cell of this glass, which learned potentials quenched from the melt and DFT then relaxed. One cell's values scatter about the glass's. The melts were cooled under a load, which was chosen to bring six trial glasses near their measured densities. So fast a quench leaves more disorder than a real glass has, and the composition may really crystallise or unmix. VASP then calculated the cells in r²SCAN+rVV10 at one k-point, without spin. A cell counts as relaxed if no force is over 0.15 eV/Å. A learned potential proposes how the ions follow a strain or a field, and directions in which it slides are pinned. That can leave one cell's modulus a fifth too high. The moduli are Voigt's averages, an upper bound. Neighbours are counted within 0.4 Å of the sum of their covalent radii but not across four-membered rings, and their means are over the atoms. The mean bond length averages each kind of bond's median. The formation energy is from the elements' crystals and molecules, whose runs had their own cutoff and k-meshes, with no correction. The electrons' responses are plain r²SCAN's. The spectrum is of independent electrons on a finer mesh, with the empty bands raised by HSE06's shift. Tauc's line is fitted where α is 100,000 to 400,000 per cm. The index is at 1550 nm, from that spectrum alone. The index leaves out the defects' absorption, below the Tauc gap or under 0.25 eV in r²SCAN. A nearly gapless cell's index can be a fifth from the others'.", "check_against_measurements": {"summary": "Against measurements on chalcogenide films and glasses, this method's mean error, and its root-mean-square error in a change, were: density 3% low and 4% (32 cases, and 1 with no value); Young's modulus 14% low and 20% (32 cases); index 7% high and 11% (18 cases); dielectric constant κ 4% high and 24% (8 cases, and 2 with no value); Tauc gap 22% low and 29% (27 cases). Over amorphous materials of all sorts, they were 1% high and 2% for 50 bond lengths, and 1% high and 13% for 53 coordination numbers. Between like materials the Tauc gap did no better than predicting no change. There were too few cases to judge dielectric constant κ. No formation energy or thermal conductivity was compared.", "properties": {"density": {"bar": "met", "least_change_taken_as_resolved": "10%"}, "Young's modulus": {"bar": "missed, with an error in a change of 20%, against a bar of 13% and 44% for predicting no change", "least_change_taken_as_resolved": "22%"}, "refractive index": {"bar": "missed, with an error in a change of 11%, against a bar of 3.5% and 22% for predicting no change", "least_change_taken_as_resolved": "13%"}, "mean bond length": {"bar": "missed, with an error in a change of 2.7% among films, against a bar of 2% and 22% for predicting no change", "least_change_taken_as_resolved": "4%"}, "mean coordination number": {"bar": "missed, with an error in a change of 13% (15% among films), against a bar of 10% and 69% for predicting no change", "least_change_taken_as_resolved": "17%"}}, "failed": {"Tauc gap, between like materials": "an error in a change of 29%, against a bar of 9% and 24% for predicting no change"}}, "atoms_in_the_cell": {"P": 11, "Sb": 51, "Se": 40}, "density_g_per_cm3": 5.289, "youngs_modulus_gpa": 24.667, "mean_coordination": 2.784, "mean_bond_length_angstrom": 2.685, "formation_energy_ev_per_atom": -0.058, "refractive_index": 4.431, "tauc_gap_ev": 0.691, "bulk_modulus_gpa": 19.408, "shear_modulus_gpa": 9.575, "hse06_gap_between_levels_at_gamma_ev": 0.674, "failures": ["It gave no response to a field. The electrons didn't reach self-consistency."], "structure_from_the_learned_potential": {"cubic_cell_side_angstrom": 14.246, "positions_angstrom": {"P": [[3.139, 2.97, 11.769], [7.536, 1.496, 11.963], [4.755, 14.044, 11.315], [6.096, 0.18, 13.011], [3.382, 13.193, 5.376], [5.017, 3.603, 12.839], [2.894, 13.792, 12.46], [4.417, 1.799, 10.342], [4.998, 1.77, 14.169], [6.181, 2.996, 11.054], [2.854, 1.537, 13.504]], "Sb": [[6.91, 7.215, 12.466], [12.68, 12.27, 1.68], [7.814, 9.254, 2.279], [0.169, 13.557, 7.927], [12.937, 13.69, 5.41], [13.603, 7.975, 11.674], [1.689, 9.867, 0.379], [4.184, 10.826, 6.094], [8.262, 1.819, 1.145], [11.188, 0.117, 11.493], [4.839, 6.391, 10.552], [8.046, 4.404, 5.448], [10.211, 10.773, 3.18], [9.676, 10.551, 6.068], [0.568, 2.672, 9.924], [4.072, 3.908, 7.626], [8.845, 10.632, 9.355], [9.442, 5.666, 2.051], [4.14, 5.391, 5.114], [3.124, 7.422, 12.542], [0.596, 3.948, 0.047], [13.181, 12.29, 11.847], [11.746, 8.316, 5.947], [11.444, 3.045, 7.158], [4.779, 11.077, 9.974], [0.713, 12.527, 14.201], [0.592, 9.871, 3.091], [10.512, 1.555, 2.924], [13.879, 7.128, 2.706], [11.284, 10.989, 13.721], [11.893, 0.581, 0.615], [2.302, 7.555, 6.397], [5.622, 9.618, 13.466], [7.49, 8.022, 8.261], [4.694, 8.492, 8.579], [10.205, 6.539, 9.85], [1.157, 12.84, 4.102], [3.787, 0.259, 7.699], [14.014, 4.692, 8.014], [10.378, 13.045, 9.012], [12.781, 11.46, 9.054], [5.208, 13.719, 3.604], [2.03, 0.165, 1.814], [5.16, 3.808, 2.741], [7.803, 12.909, 5.359], [5.028, 6.091, 0.127], [10.943, 3.575, 12.601], [7.907, 2.543, 8.591], [1.693, 4.122, 4.242], [12.36, 3.818, 2.99], [0.582, 9.32, 8.181]], "Se": [[9.408, 1.48, 6.65], [0.975, 5.938, 12.16], [13.454, 10.257, 5.816], [11.346, 8.072, 3.409], [5.684, 1.728, 6.7], [0.072, 6.462, 5.252], [9.186, 7.774, 0.583], [7.039, 5.494, 7.66], [4.947, 8.427, 1.476], [7.703, 0.31, 10.011], [2.046, 5.822, 8.578], [2.855, 9.227, 4.159], [13.491, 8.918, 14.191], [2.0, 5.51, 2.015], [3.985, 12.664, 1.544], [8.9, 13.152, 3.028], [10.108, 3.567, 9.908], [12.42, 4.977, 0.508], [7.773, 8.807, 5.818], [13.127, 2.086, 5.329], [7.503, 10.969, 0.395], [2.174, 11.325, 7.942], [7.135, 2.272, 3.433], [10.529, 5.115, 5.564], [5.834, 12.287, 7.907], [1.496, 14.044, 10.763], [10.96, 6.174, 12.283], [2.032, 2.311, 7.14], [7.082, 11.106, 11.233], [3.398, 2.0, 3.531], [9.8, 13.316, 13.53], [12.733, 6.785, 8.918], [14.06, 2.07, 1.902], [6.152, 11.249, 4.14], [10.548, 9.175, 10.653], [13.441, 2.666, 12.202], [1.362, 9.418, 10.871], [7.342, 6.118, 3.542], [8.234, 4.24, 0.177], [12.814, 1.175, 9.008]]}}, "structure_relaxed_by_dft": {"cubic_cell_side_angstrom": 14.5, "positions_angstrom": {"P": [[3.145, 2.784, 12.207], [7.621, 1.601, 12.307], [4.927, 14.336, 11.473], [6.245, 0.137, 13.192], [3.474, 13.446, 5.617], [5.085, 3.552, 13.222], [3.097, 13.892, 12.643], [4.46, 1.831, 10.641], [5.208, 1.642, 14.468], [6.209, 3.037, 11.394], [3.107, 1.263, 13.824]], "Sb": [[6.947, 7.338, 12.78], [12.865, 12.653, 1.54], [7.902, 9.379, 2.449], [0.201, 13.79, 8.207], [13.276, 13.86, 5.618], [13.985, 8.22, 11.939], [1.739, 10.32, 0.295], [4.189, 11.072, 6.346], [8.344, 1.846, 1.241], [11.056, 0.177, 11.461], [4.904, 6.567, 10.843], [8.125, 4.396, 5.527], [10.271, 10.99, 3.22], [9.951, 10.452, 6.092], [0.552, 2.94, 9.784], [4.188, 3.921, 7.573], [9.019, 10.753, 9.436], [9.507, 5.73, 2.089], [4.247, 5.314, 4.992], [3.147, 7.561, 12.826], [0.496, 3.937, 14.356], [13.267, 12.802, 12.136], [12.013, 8.373, 5.826], [11.643, 3.085, 7.179], [4.98, 11.222, 10.207], [0.69, 12.965, 14.316], [0.732, 10.184, 3.022], [10.693, 1.538, 2.891], [14.36, 7.454, 2.523], [11.424, 11.337, 13.871], [12.038, 0.695, 0.481], [2.468, 7.743, 6.356], [5.734, 9.821, 13.762], [7.561, 8.084, 8.364], [4.779, 8.622, 8.806], [10.432, 6.737, 10.076], [1.254, 13.066, 4.356], [3.756, 0.269, 7.937], [14.188, 5.017, 7.936], [10.783, 13.054, 9.027], [13.202, 11.615, 9.499], [5.373, 13.879, 3.851], [2.114, 0.161, 2.053], [5.046, 3.59, 2.734], [7.762, 13.003, 5.537], [5.043, 6.235, 0.202], [11.158, 3.815, 12.887], [8.26, 2.755, 8.984], [1.646, 4.28, 4.172], [12.582, 3.791, 2.972], [0.632, 9.325, 8.045]], "Se": [[9.533, 1.559, 6.967], [0.994, 6.048, 12.414], [13.592, 10.454, 6.12], [11.867, 8.196, 3.222], [5.662, 1.731, 6.927], [0.343, 6.626, 5.064], [9.241, 7.895, 0.712], [7.074, 5.535, 7.755], [4.894, 8.621, 1.433], [8.178, 0.453, 10.419], [2.006, 5.983, 8.568], [2.943, 9.556, 4.242], [13.826, 9.228, 14.446], [2.131, 5.267, 1.812], [3.957, 12.938, 1.593], [9.024, 13.353, 3.28], [10.461, 3.729, 10.062], [12.661, 5.068, 0.551], [7.858, 8.865, 5.933], [13.321, 2.023, 5.402], [7.608, 11.099, 0.551], [2.155, 11.422, 8.162], [7.177, 2.26, 3.53], [10.62, 5.046, 5.51], [5.807, 12.587, 8.137], [1.631, 0.194, 11.13], [11.133, 6.401, 12.541], [2.014, 2.349, 7.278], [7.322, 11.295, 11.381], [3.397, 1.812, 3.803], [9.869, 13.569, 13.597], [12.924, 6.979, 9.139], [14.187, 2.032, 1.822], [6.159, 11.357, 4.255], [10.756, 9.381, 10.771], [13.521, 2.923, 12.188], [1.469, 9.555, 11.144], [7.463, 6.152, 3.661], [8.321, 4.251, 0.236], [13.108, 1.263, 9.11]]}}, "run_times": ["melt and quench on a learned NEP in LAMMPS, and an anneal on PET-MAD-S 1.6, 6 runs (98 to 102 atoms): 882 to 1,330 s each on 4 vCPUs (AMD EPYC).", "r²SCAN+rVV10 relaxation in VASP, 6 runs (98 to 102 atoms): 762 to 1,242 s each on 16 vCPUs (AMD EPYC, Intel Xeon).", "r²SCAN response to a field in VASP, 2 runs (98 to 102 atoms): 1,586 to 2,875 s each on 16 vCPUs (AMD EPYC, Intel Xeon).", "r²SCAN+rVV10 force constants in VASP, 2 runs (98 to 102 atoms): 415 to 419 s each on 16 vCPUs (Intel Xeon).", "r²SCAN+rVV10 elastic constants in VASP, 6 runs (98 to 102 atoms): 989 to 2,227 s each on 16 vCPUs (AMD EPYC).", "HSE06 levels in VASP, 4 runs (98 to 102 atoms): 130 to 236 s each on 16 vCPUs (AMD EPYC, Intel Xeon).", "r²SCAN optical spectrum in VASP, 4 runs (98 to 102 atoms): 367 to 1,340 s each on 16 vCPUs (AMD EPYC, Intel Xeon).", "r²SCAN response to a field in VASP, with no result, 2 runs: 7,528 to 8,631 s each on 16 vCPUs (AMD EPYC)."]}